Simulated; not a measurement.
{"formula": "La2Au4ZnGe3", "space_group": "P-4m2", "property": "Bader charges", "method": {"name": "r²SCAN, with Bader's analysis of the density", "program": "our DFT code", "known_error": "In our tests on over 100 crystals, our DFT code's and VASP's mean charges of an element differed by 0.01 e in the median, and by about 0.3 e at most, in perchlorates, where our DFT code's match a calculation with all the electrons."}, "notes": ["Sites are numbered by element in the order of the structure's list, and are given only where an element's atoms differ by 0.05 e or more.", "A Bader charge is not an oxidation state: in a salt it's usually smaller, and in an alloy it also counts how the atoms share the space.", "Our own script averages the atoms' charges, and gives any maximum of the density on a bond between two like atoms of a non-metal or metalloid to those atoms.", "Electrons between the atoms, as in an electride, count as an atom's unless the density has a maximum there.", "The values leave out spin–orbit coupling."], "structure": {"cell": {"a": 4.42, "c": 10.646}, "sites": [["La", "2g", 0, 0.5, 0.2453], ["Au", "1a", 0, 0, 0], ["Au", "1b", 0.5, 0.5, 0], ["Au", "2g", 0, 0.5, 0.628], ["Zn", "1c", 0.5, 0.5, 0.5], ["Ge", "1d", 0, 0, 0.5], ["Ge", "2g", 0, 0.5, 0.8638]], "relaxed_in": "r²SCAN", "starting_structure": "a calculated one from the Alexandria database"}, "values": {"mean_charges_e": {"La": 1.65, "Au": -0.93, "Zn": 0.33, "Ge": 0.03}, "charges_of_unlike_sites_e": {"Au1": -0.73, "Au2": -0.71, "Au3": -1.14, "Ge1": 0.09, "Ge2": 0.0}, "mean_basin_volumes_Å3": {"La": 22.3, "Au": 23.8, "Zn": 14.6, "Ge": 17.9}}, "ground_state": {"method": "r²SCAN", "program": "our DFT code", "energy_above_hull_meV_per_atom": 0, "magnetic_order": "none"}, "run_times": {"this_property": ["Our DFT code, r²SCAN single point with Bader charges (10 atoms, 432 k-points): 45 s on 4 vCPUs (AMD EPYC)."]}}